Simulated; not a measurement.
{"fragment": "SiBrI2", "formula": "SiBrI2", "face": "C54-TiSi₂(111)", "about": "Part of a network of reactions for the thermal atomic layer deposition of TiSi2 on itself. The slab was cut from the crystal at rev-vdW-DF2's lattice (a = 4.805, b = 8.267, c = 8.541 Å), and is 6.9 Å thick, with its lowest 42% of atoms held and Si outermost. In rev-vdW-DF2 it had the lowest surface energy of 26 endings of 9 low-index faces that aren't polar, each in its smallest cell, at chemical potentials midway between those of the film's equilibria with its two neighbouring solids. In rev-vdW-DF2's tests of this slab with Cl, CO and an adatom, a finer k-mesh than the energies' moved an energy of adsorption by up to 0.01 eV (1.1%), a wider cell (where the site was the same) by 0.006 eV (0.5%), and more held layers by 0.04 eV (3.5%), where the percentages are of those energies' mean size. The film is taken to be this form of the crystal, though it may grow in another, or be amorphous.", "method": "Plane-wave PAW DFT. rev-vdW-DF2 made the structures and vibrations, from starts that learned potentials proposed, and r²SCAN+rVV10, optB88-vdW and RPBE are single points on those structures. optB88-vdW is close kin to rev-vdW-DF2, so their agreement shows little, and RPBE has no dispersion, so it binds large fragments too weakly. A star marks what is adsorbed. Each fragment is alone in its cell on a clean face, where a film that grows is crowded and rough. Energies are electronic, with no zero-point energy unless they say so. The slab is Ti24Si48, with its lowest 30 atoms held, in a cell of 1.36 nm² by 22.5 Å, with a dipole correction. Its k-mesh is 2×2 shifted for structures and 3×3 for energies, which are extrapolated from a Gaussian smearing of 0.2 eV. Each energy had a search for lower electronic states. rev-vdW-DF2's also tested for a magnet, and the other methods have spin only where it found one. Free molecules and solids were relaxed in rev-vdW-DF2 too, in cells and meshes of their own, and each method has one cutoff for them and the slab. Atoms count as bonded within 1.22 times the sum of their covalent radii plus 0.1 Å, and hollows of different stacking aren't told apart. Wavenumbers are with the slab held still, so by the reduced mass the stretch of a bond to one of its atoms is too low, by up to about half where that atom is much the lighter.", "search": "The learned potential PET-MAD relaxed 112 starts, which were made by docking it at random sites. It then tried 64 changes to the lowest. Another learned potential relaxed 144 more starts. DFT relaxed 5 of the proposed structures.", "known_errors": ["Against 9 binding energies of H, O and small molecules on Ru, Rh and Ir, derived from measurements, the mean absolute error was 0.33 eV (29% of the mean size) in rev-vdW-DF2, 0.49 (43%) in r²SCAN+rVV10, 0.33 (29%) in optB88-vdW and 0.29 (25%) in RPBE. In rev-vdW-DF2, all of them were too strong. RPBE's error is mostly that of NH₃ and two alkanes, which it binds too weakly or not at all. In rev-vdW-DF2, 7 differences between them of over 0.2 eV (0.61 on average) were 25% off, and 100% had the right sign. So rev-vdW-DF2 missed our pass mark (0.2 eV and 25%, with differences under 50% off and 85% right in sign). Trends between faces are barely tested. No measured case had a halogen, a precursor or a large ligand, or was on Mo or a compound.", "A random 75 early fragments were searched again, about three times as hard and from another seed. In rev-vdW-DF2 that found a state over 0.1 eV lower (3% of a mean formation energy) in 6 of them, by at most 0.8 eV. The larger ones among them had had about 50 to 65 starts on PET-MAD, where later ones have 112."], "first_starts_that_became_something_else_on_PET-MAD": {"SiBrI* + I*": 22, "SiBr* + 2 I*": 6, "SiI2* + Br*": 4, "SiI* + Br* + I*": 2}, "formation_energy_eV": {"reaction": "HBr(g) + SiH4(g) + 2 HI(g) → SiBrI2* + 3.5 H2(g)", "rev-vdW-DF2": -3.42, "r²SCAN+rVV10": -3.38, "optB88-vdW": -3.49, "RPBE": -2.1, "range": "1.39 eV, 45% of their mean size (0.11 eV without RPBE)", "signs": "agree"}, "in_rev-vdW-DF2": {"bonded": "Si to 1 Si and 1 Ti; I to 1 Si", "bonds_to_the_slab_Å": {"Si2–Ti(s)": [2.57], "Si2–Si(s)": [2.8], "I3–Si(s)": [3.05]}, "own_bonds_Å": {"Br1–Si2": 2.31, "Si2–I3": 2.63, "Si2–I4": 2.55}, "bader_charge_e": -0.49, "bader_charges_e": {"Br1": -0.63, "Si2": 0.94, "I3": -0.37, "I4": -0.42}, "work_function_eV": {"clean": 4.68, "with_it": 5.15}, "d_band_centre_of_the_bonded_atoms_when_clean_eV": 1.13, "largest_move_of_a_slab_atom_Å": 0.12, "wavenumbers_cm-1": "15 18 28 56 58 67 80 90 122 262 314 346", "poses_and_their_eV_above_it_on_the_structures_mesh": [["Si to 1 Si and 1 Ti; I to 1 Si", 0.0], ["Si to 1 Si and 1 Ti; I to 1 Si", 0.02], ["Si to 1 Si and 1 Ti", 0.03]], "structure_Å": "Br1 0.00 0.00 2.73; Si2 1.71 -1.03 1.58; I3 3.73 0.20 2.74; I4 1.83 -3.30 2.75; Ti(s) 1.56 -0.77 -0.96; Si(s) -0.06 -2.50 0.00; Si(s) 2.85 1.32 0.05"}, "run_times": ["a search for a fragment's poses with the learned potential PET-MAD (76 atoms): 494 s on 16 vCPUs (Intel Xeon).", "relaxations with a learned potential, and not DFT (76 atoms): 16 s on one shared H100.", "rev-vdW-DF2 relaxation of a slab, 6 runs (72 to 76 atoms): 25 to 98 s each on 16 vCPUs (AMD EPYC, Intel Xeon).", "rev-vdW-DF2 single point on a slab, with a search for lower electronic states, 3 runs (72 to 76 atoms): 15 to 225 s each on 16 vCPUs (AMD EPYC).", "r²SCAN+rVV10 single point on a slab, with a search for lower electronic states, 2 runs (72 to 76 atoms): 68 to 148 s each on 16 vCPUs (AMD EPYC, Intel Xeon).", "optB88-vdW single point on a slab, with a search for lower electronic states, 2 runs (72 to 76 atoms): 23 to 86 s each on 16 vCPUs (AMD EPYC, Intel Xeon).", "RPBE single point on a slab, with a search for lower electronic states, 2 runs (72 to 76 atoms): 27 to 31 s each on 16 vCPUs (AMD EPYC).", "rev-vdW-DF2 force constants of an adsorbate by finite differences in the DFT code (76 atoms): 235 s on 16 vCPUs (AMD EPYC)."]}